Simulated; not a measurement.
{"reaction": "[Sb(OH)₆]⁻ + H₄SiO₄ ⇌ [Sb(H₃SiO₄)(OH)₅]⁻ + H₂O", "what": "Exchange of hydroxide, oxide or water for H₄SiO₄, to give Sb(V) with 1 × silicate, at a net charge of −1", "ligand": {"name": "silicate", "as_a_neutral_molecule": "H₄SiO₄", "SMILES_without_its_movable_protons,_and_with_its_donors_numbered": "[O-:1][Si]([O-:2])([O-:3])[O-:4]"}, "about": "An equilibrium in water at 25 °C and infinite dilution, of the sort that decides what wet etches, cleans and polishes dissolve and keep in solution. A complex here has one central atom, and is given in its lowest form found, with whatever number of bound waters that has. Ions and ligands are crossed to fill series, so many of these species would really precipitate, polymerise or react further, or form too slowly to be seen, and none of that is considered.", "series": ["Exchange of hydroxide, oxide or water for H₄SiO₄, to give M(V) with 1 × silicate, at a net charge of −1", "Exchange of hydroxide, oxide or water for L, with a charge of 0, to give Sb(V) with 1 × L, at a net charge of −1", "Exchange of hydroxide, oxide or water for H₄SiO₄, to give Sb(V) with n × silicate, at a net charge of −1", "Exchange of hydroxide, oxide or water for H₄SiO₄, to give Sb(V) with 1 × silicate, at a net charge of q"], "method": {"solvent": "There are two models of the water, both inside a continuum. The fuller one gives each solute 12 explicit outer waters, beyond any that are bound to its centre. The other has no outer waters. The continuum has no hydrogen bonds, and hydrates small or highly charged ions too weakly, so without outer waters a reaction that neutralises charge is often too favourable by many powers of ten.", "structures": "The learned potential OrbMol-v2, with a cheap continuum and corrections from DFT, searched the number of bound waters, the donors, the protons' places, the shape and the conformation. The lowest forms were then relaxed in B3LYP-D4 by PySCF, in C-PCM water with SMD's radii, with def2-SVP on H to F, def2-TZVP on heavier atoms (less the main groups' f functions), and diffuse functions on N, chalcogens and halogens. They were ranked by their free energy in ωB97M-V, the main method, less 8 kJ/mol for each bound water, which is our estimate of its gain from outer waters. The lowest was given outer waters, as were any close second and any likely form with one or two more bound waters, which may last only among outer ones. The lowest of those was then taken, by that method and the potential's vibrations, or by DFT's own where those were in doubt. It's used in every method. The model with no outer waters uses the form from which that cluster was begun, which needn't be its own lowest. Except under its clusters, a species is described below as it is with no outer waters.", "outer_waters": "The learned potential searched about 250 arrangements of the outer waters on that form, and B3LYP-D4 relaxed the whole of the likeliest cluster in which the solute keeps its protons and ligands. Its vibrations are from one-sided differences of DFT's forces, less the potential's estimate of their anharmonic error. A solute X has the chemical potential of X(H₂O)₁₂, less that of (H₂O)₁₂ at a twelfth of the liquid's concentration. One minimum so stands for the liquid's many arrangements. Bound waters may come off as it relaxes, which leaves more than 12 outer ones, and those further ones are subtracted at water's own chemical potential. The solute's conformation isn't searched again among the waters, so it may keep an inner hydrogen bond that they would really open. A free ligand, or an ion with only water's ligands, usually has the mean of two or three independent searches. Any CCSD(T) value with outer waters is ωB97M-V's, plus what CCSD(T) changes in the reaction without them, in which each proton is for this counted as H₃O⁺ less H₂O. There is none if a species has another form among the waters.", "free_energies": "All methods share the terms for nuclear motion: a rigid rotor with B3LYP-D4's unscaled harmonic vibrations, from differences of its forces, with Grimme's free-rotor entropy for modes under about 100 cm⁻¹. Small imaginary wavenumbers, which waters' nearly free turns often give, count as real. The terms include the spin's multiplicity and the symmetry number, which for a complex and its clusters is that of its donors on the nearest ideal polyhedron, halved if it's chiral and its ligand isn't. A linear complex has the whole molecule's, if that is larger. Other forms, conformers and orbital degeneracy aren't counted. Solutes are at 1 mol/L, and water is the pure liquid.", "energies": "Final energies are single points by PySCF, in the def2-TZVPD basis with density fitting, in SMD's continuum of water at 25 °C, with SMD18's radii for Br and I and at least 2 Å for each metal. Elements past Kr have def2's scalar-relativistic core potentials, and there is no other relativity, no spin–orbit coupling and no counterpoise correction. The second continuum is C-PCM, with 1.2 times the van der Waals radii (1.32 Å for H, and at least 2.4 Å for metals) and no surface tensions. The values in a vacuum are on the same structures. There most ions with two or more negative charges don't bind their last electrons, which only the basis holds in. CCSD(T) is a composite estimate of its basis limit in a vacuum, with ωB97M-V's solvation energy added: Hartree–Fock in quadruple zeta, MP2's correlation extrapolated from triple and quadruple zeta (both by PySCF), and Psi4's DLPNO-CCSD(T) less its local MP2 in triple zeta, with its normal cut-offs, but for a tight one on pairs and looser ones on triples. The bases are jun-cc-pV(n+d)Z for H, B to F and Al to Cl, cc-pwCVnZ for the d block, and aug-cc-pwCVnZ less its highest diffuse shell for the heavier p block, with core potentials from Cu on. The d block's outer cores and the heavier p block's d shells are correlated, and other cores are frozen. On 14 small reactions of ours, the local approximation was 0.014 eV (0.6% of their mean size) from canonical CCSD(T) on average, and at most 0.04 eV (3%), and bound every complex a little too weakly.", "water": "With outer waters, a water molecule's chemical potential is the step from (H₂O)₁₂ to (H₂O)₁₃, by the means of about 16 searches of each. Without them, it's that of one molecule in the continuum, at 55.34 mol/L.", "properties": "Charges, spins and Wiberg's bond orders are of ωB97M-V's orbitals in SMD, in intrinsic atomic orbitals that are built on the free atoms' Hartree–Fock orbitals. The frontier levels are that calculation's too, where the lowest empty one is often a diffuse state, and the dipole is about the centre of mass.", "tests": "Of 464 species that were searched again with twice the starts, 13 came out over 14 kJ/mol lower with outer waters, which is 2.5 powers of ten in a constant, and 13 as much higher. The largest fall was 25 kJ/mol. Of 925 searches of outer waters on ions that had several, 1 ended over 25 kJ/mol above their middle one, or the lower of two. Such a stray is left out, but wouldn't be noticed in a complex with a ligand, which nearly always has only one. In 189 reactions with no outer waters, ωB97M-V/def2-QZVPPD was 2.9 kJ/mol from the main method on average (4.2% of their free energies' mean size). In 189 reactions with no outer waters, ωB97M-V by Psi4 was 0.9 kJ/mol from the main method on average (1.3% of their free energies' mean size).", "runs": "The runs below include those on rival forms, whose warnings needn't apply to the forms that are used."}, "results": [{"model": "with 12 outer waters", "equation": "[Sb(OH)₆]⁻ + H₄SiO₄ ⇌ [Sb(H₃SiO₄)(OH)₅]⁻ + H₂O", "known_error": "We found too few measured constants of this sort to check it. As a rough guide, this is the check of our binding constants. Against 553 binding constants that were measured, or follow from measured constants, ωB97M-V's values with 12 outer waters were 2.5 powers of ten off on average (50% of their mean size), with a mean error of +1.8.", "scatter": "Independent searches of one solute's outer waters scatter by about 6 kJ/mol, which here is a standard deviation of about 1.3 in the value.", "log₁₀ K of exchange": {"ωB97M-V": 2.2, "PBE0-D3(BJ)": 2.3, "r²SCAN-D4": 1.2, "CCSD(T)": 2.2}, "agreement": "The 4 methods agree in sign, and span 1.1, or 50% of ωB97M-V's value. They share the structures and the model of the water, whose errors aren't in that spread."}, {"model": "with no outer waters", "equation": "[Sb(OH)₆]⁻ + H₄SiO₄ ⇌ [Sb(H₃SiO₄)(OH)₅]⁻ + H₂O", "known_error": "We found too few measured constants of this sort to check it. As a rough guide, this is the check of our binding constants. Against 553 binding constants that were measured, or follow from measured constants, ωB97M-V's values with no outer waters were 9.3 powers of ten off on average (185% of their mean size), with a mean error of +9.3.", "log₁₀ K of exchange": {"ωB97M-V": 2.6, "PBE0-D3(BJ)": 2.8, "r²SCAN-D4": 2.6, "LC-ωPBE-D3(BJ)": 2.9, "CCSD(T)": 2.6}, "agreement": "The 5 methods agree in sign, and span 0.3, or 12% of ωB97M-V's value. They share the structures and the model of the water, whose errors aren't in that spread.", "in_another_continuum": {"ωB97M-V in C-PCM": 3.8}}], "free_energy's_parts_kJ_per_mol": {"ωB97M-V energy in a vacuum": -81.6, "ωB97M-V SMD solvation": 43.1, "B3LYP-D4 nuclear motion, with spin and symmetry": 23.4, "total with no outer waters": -15.1, "ωB97M-V change to the model with outer waters": 2.7, "total with 12 outer waters": -12.4}, "species": [{"species": "[Sb(OH)₆]⁻", "spin": "singlet", "coordination_number": 6, "shape": "octahedral", "bonds_to_the_centre": [{"donor": "OH", "B3LYP-D4_lengths_Å": [2.013, 2.02, 2.02, 2.02, 2.021, 2.027], "ωB97M-V_bond_orders": [0.57, 0.56, 0.56, 0.56, 0.56, 0.56]}], "ωB97M-V_charges_e": {"Sb": 2.39, "OH, on average": -0.56}, "most_positive_proton": {"on": "O", "ωB97M-V_charge_e": 0.393, "B3LYP-D4_bond_length_Å": 0.97}, "ωB97M-V_levels_eV": {"highest filled": -10.612, "lowest empty": 0.404}, "ωB97M-V_dipole_D": 3.66, "ωB97M-V_SMD_solvation_energy_kJ_per_mol": -309.4, "CCSD_T1_diagnostic": 0.0146, "B3LYP-D4_zero_point_energy_kJ_per_mol": 206.2, "B3LYP-D4_symmetric_stretch_of_the_bonds_to_the_centre_cm⁻¹": 555, "symmetry_number": 24, "searched": {"relaxations by the learned potential": 264, "constitutions ranked by DFT": 6, "forms that DFT began to relax": 5}, "its_clusters_with_outer_waters": [{"hydrogen_bonds_given_to_the_outer_waters": 6, "hydrogen_bonds_taken_from_them": 9, "ωB97M-V_charge_on_them_e": -0.35, "B3LYP-D4_bonds_to_the_centre_Å": {"OH": [2.006, 2.013, 2.022, 2.024, 2.035, 2.04]}, "ωB97M-V_chemical_potential_less_that_with_no_outer_waters_kJ_per_mol": 4.0}, {"hydrogen_bonds_given_to_the_outer_waters": 6, "hydrogen_bonds_taken_from_them": 9, "ωB97M-V_charge_on_them_e": -0.33, "B3LYP-D4_bonds_to_the_centre_Å": {"OH": [2.011, 2.015, 2.018, 2.019, 2.023, 2.037]}, "ωB97M-V_chemical_potential_less_that_with_no_outer_waters_kJ_per_mol": 5.3}, {"hydrogen_bonds_given_to_the_outer_waters": 6, "hydrogen_bonds_taken_from_them": 8, "ωB97M-V_charge_on_them_e": -0.3, "B3LYP-D4_bonds_to_the_centre_Å": {"OH": [2.009, 2.017, 2.018, 2.019, 2.029, 2.043]}, "ωB97M-V_chemical_potential_less_that_with_no_outer_waters_kJ_per_mol": 5.3}]}, {"species": "H₄SiO₄", "spin": "singlet", "the_ligands'_movable_protons_are_on": {"O": 4}, "most_positive_proton": {"on": "O", "ωB97M-V_charge_e": 0.428, "B3LYP-D4_bond_length_Å": 0.969}, "ωB97M-V_most_negative_donor's_charge_e": -0.92, "ωB97M-V_levels_eV": {"highest filled": -11.719, "lowest empty": 0.585}, "ωB97M-V_dipole_D": 0.04, "ωB97M-V_SMD_solvation_energy_kJ_per_mol": -61.8, "CCSD_T1_diagnostic": 0.011, "B3LYP-D4_zero_point_energy_kJ_per_mol": 146.7, "symmetry_number": 2, "searched": {"relaxations by the learned potential": 176, "constitutions ranked by DFT": 1, "forms that DFT began to relax": 5}, "its_clusters_with_outer_waters": [{"hydrogen_bonds_given_to_the_outer_waters": 4, "hydrogen_bonds_taken_from_them": 5, "ωB97M-V_charge_on_them_e": 0.13, "ωB97M-V_chemical_potential_less_that_with_no_outer_waters_kJ_per_mol": 3.9}, {"hydrogen_bonds_given_to_the_outer_waters": 4, "hydrogen_bonds_taken_from_them": 5, "ωB97M-V_charge_on_them_e": 0.13, "ωB97M-V_chemical_potential_less_that_with_no_outer_waters_kJ_per_mol": 3.7}, {"hydrogen_bonds_given_to_the_outer_waters": 4, "hydrogen_bonds_taken_from_them": 5, "ωB97M-V_charge_on_them_e": 0.12, "ωB97M-V_chemical_potential_less_that_with_no_outer_waters_kJ_per_mol": 6.5}]}, {"species": "[Sb(H₃SiO₄)(OH)₅]⁻", "spin": "singlet", "coordination_number": 6, "shape": "octahedral", "opposite_each_other": ["O of H₃SiO₄ and OH", "OH and OH", "OH and OH"], "bonds_to_the_centre": [{"donor": "O of H₃SiO₄", "B3LYP-D4_lengths_Å": [2.023], "ωB97M-V_bond_orders": [0.51]}, {"donor": "OH", "B3LYP-D4_lengths_Å": [2.002, 2.007, 2.015, 2.028, 2.03], "ωB97M-V_bond_orders": [0.59, 0.58, 0.57, 0.55, 0.54]}], "ωB97M-V_charges_e": {"Sb": 2.4, "H₃SiO₄": -0.73, "OH, on average": -0.53}, "the_ligands'_movable_protons_are_on": {"O": 3}, "most_positive_proton": {"on": "O", "ωB97M-V_charge_e": 0.423, "B3LYP-D4_bond_length_Å": 0.969}, "ωB97M-V_levels_eV": {"highest filled": -10.628, "lowest empty": 0.323}, "ωB97M-V_dipole_D": 6.05, "ωB97M-V_SMD_solvation_energy_kJ_per_mol": -297.3, "CCSD_T1_diagnostic": 0.0138, "B3LYP-D4_zero_point_energy_kJ_per_mol": 300.2, "symmetry_number": 4, "searched": {"relaxations by the learned potential": 220, "constitutions ranked by DFT": 14, "forms that DFT began to relax": 7}, "B3LYP-D4_harmonic_wavenumbers_cm⁻¹": "18 87 106 128 135 152 185 191 195 206 214 218 227 240 242 253 258 270 280 314 324 390 392 485 491 527 542 549 561 624 657 788 804 885 897 911 914 922 930 933 959 1067 1109 3453 3462 3770 3775 3776 3776 3780 3816", "B3LYP-D4_atoms_Å": "Sb 0.000 0.000 0.000; O 1.606 0.733 0.988; Si 2.041 0.436 2.525; O 2.343 -1.169 2.714; O 3.444 1.165 2.951; O 0.856 0.971 3.536; O 0.603 -1.811 0.683; O -1.088 0.401 1.667; O 1.114 -0.335 -1.629; O -1.665 -0.808 -0.796; O -0.380 1.838 -0.711; H 1.787 -1.686 2.085; H 3.436 2.121 3.107; H -0.022 0.855 3.101; H -0.146 -2.428 0.706; H -1.747 -0.294 1.829; H 1.074 0.436 -2.219; H -1.459 -1.175 -1.672; H -1.066 2.264 -0.172", "its_clusters_with_outer_waters": [{"hydrogen_bonds_given_to_the_outer_waters": 7, "hydrogen_bonds_taken_from_them": 9, "ωB97M-V_charge_on_them_e": -0.15, "B3LYP-D4_bonds_to_the_centre_Å": {"O of H₃SiO₄": [2.036], "OH": [2.006, 2.018, 2.018, 2.024, 2.025]}, "ωB97M-V_chemical_potential_less_that_with_no_outer_waters_kJ_per_mol": 3.3}], "the_first_cluster's_B3LYP-D4_atoms_Å": "Sb 0.000 0.000 0.000; O 1.659 0.400 1.112; Si 1.965 0.244 2.709; O 2.337 -1.314 3.071; O 3.246 1.146 3.159; O 0.655 0.719 3.577; O 0.203 -1.977 0.273; O -1.163 0.236 1.632; O 1.175 -0.293 -1.615; O -1.691 -0.253 -1.084; O -0.064 2.001 -0.298; H 2.574 -1.898 2.289; H 3.175 2.143 3.053; H -0.169 0.628 3.035; H -0.424 -2.283 0.969; H -1.504 -0.640 1.922; H 1.440 0.567 -2.006; H -1.479 -0.688 -1.938; H -0.953 2.258 -0.635; O 2.710 -2.790 0.903; H 1.777 -2.585 0.635; H 3.238 -2.283 0.243; O -1.525 -2.430 2.392; H -2.238 -3.082 2.453; H -0.910 -2.609 3.151; O 3.111 3.751 2.751; H 2.261 3.835 2.251; H 3.827 3.799 2.078; O 5.175 3.372 0.941; H 4.647 2.742 0.380; H 5.592 3.995 0.328; O 3.708 1.541 -0.362; H 2.991 1.180 0.212; H 3.218 1.924 -1.119; O 0.662 3.861 1.537; H 0.418 3.155 0.885; H 0.468 4.696 1.086; O -2.689 2.253 -1.290; H -2.478 1.286 -1.336; H -2.718 2.550 -2.212; O -0.517 -1.512 -3.402; H 0.224 -1.110 -2.889; H -0.577 -0.983 -4.212; O 0.369 -2.795 4.302; H 0.160 -2.377 5.151; H 1.100 -2.249 3.921; O 1.816 2.412 -2.208; H 1.579 2.950 -2.977; H 1.067 2.482 -1.565; O 3.738 -1.225 -1.176; H 4.061 -0.352 -0.876; H 2.798 -1.015 -1.390; O 5.961 1.062 2.456; H 5.028 0.952 2.739; H 5.927 1.883 1.928"}], "run_times": ["a search by a learned potential (OrbMol-v2, with a cheap continuum), with single points by B3LYP-D4 in C-PCM water in PySCF, 3 runs (3 to 13 atoms): 18 to 80 s each on 8 vCPUs (AMD EPYC).", "relaxation of the likeliest forms by B3LYP-D4 in C-PCM water, in PySCF, 2 runs (13 to 19 atoms): 206 to 629 s each on 8 vCPUs (AMD EPYC).", "a search by a learned potential (OrbMol-v2, with a cheap continuum), with single points and forces by B3LYP-D4 in C-PCM water in PySCF (13 atoms): 68 s on 8 vCPUs (Intel Xeon).", "relaxation of the likeliest forms by B3LYP-D4 in C-PCM water, in PySCF, 2 runs (3 to 9 atoms): 17 to 154 s each on 4 vCPUs (AMD EPYC).", "vibrations by B3LYP-D4 in C-PCM water, in PySCF, 2 runs (3 to 9 atoms): 5 to 172 s each on 4 vCPUs (AMD EPYC).", "def2-TZVPD single points in PySCF, in four functionals in SMD water, and in ωB97M-V also in C-PCM and a vacuum, 12 runs (3 to 19 atoms): 11 to 737 s each on 4 vCPUs (AMD EPYC).", "vibrations by B3LYP-D4 in C-PCM water, in PySCF, 2 runs (13 to 19 atoms): 135 to 428 s each on 16 vCPUs (AMD EPYC, Intel Xeon).", "a search of outer waters by a learned potential (OrbMol-v2, with a cheap continuum), 7 runs (45 to 55 atoms): 685 to 1,197 s each on 32 vCPUs (AMD EPYC).", "relaxation with outer waters by B3LYP-D4 in C-PCM water, in PySCF, 7 runs (45 to 55 atoms): 342 to 2,112 s each on 16 vCPUs (AMD EPYC, Intel Xeon).", "vibrations with outer waters by B3LYP-D4 in C-PCM water, in PySCF, 12 runs (45 to 55 atoms): 1,158 to 2,134 s each on 32 vCPUs (AMD EPYC, Intel Xeon).", "def2-TZVPD single points in PySCF, in three functionals in SMD water, 6 runs (45 to 49 atoms): 561 to 889 s each on 16 vCPUs (AMD EPYC, Intel Xeon).", "a search by a learned potential (OrbMol-v2, with a cheap continuum), with single points and forces by B3LYP-D4 in C-PCM water in PySCF (22 atoms): 185 s on 16 vCPUs (Intel Xeon).", "def2-TZVPD single points in PySCF, in three functionals in SMD water (55 atoms): 771 s on 32 vCPUs (AMD EPYC)."]}